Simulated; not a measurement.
{"formula": "Ca3Cu2O4F2", "space_group": "I4/mmm", "property": "electric field gradients and quadrupole couplings", "method": {"name": "r²SCAN+U (U = 3 eV on Cu)", "program": "dft", "known_error": "In our tests on 74 crystals, none a known magnet or with a U, 83 quadrupole couplings lay typically 10% from the measured ones, but small ones can be far off, and in four salts with nearly degenerate d orbitals Fe's Mössbauer splittings were mostly 1.6 to 3 times too large."}, "notes": ["The gradients are for atoms at rest. Vzz is the tensor's principal value of largest size. A coupling is the size of eQVzz/h, for the isotope's tabulated quadrupole moment Q (Stone, IAEA, INDC(NDS)-0833, 2021). A site's number counts its element's sites in the structure's order.", "The gradients are those of the magnetic state, whose order, uneven filling of the orbitals or slight distortion can give a site a gradient or an asymmetry that the structure's symmetry forbids. Where it makes a site's atoms differ, the largest is given. An NQR line leaves out the hyperfine field of that order, which would split it.", "The remaining notes are on the crystal's structure and ground state.", "In our tests on ten oxides and oxychlorides of divalent Cu, the gap in r²SCAN with a U missed measured ones by 0.4 eV on average, and was from 1.0 too narrow to 0.4 too wide.", "r²SCAN+U can choose the wrong magnetic order, or give one to a crystal that really has none."], "caution": "The crystal's structure or ground state is in some doubt; see the notes after the results.", "values": {"sites": {"Ca1": {"Vzz_1e21_V_per_m2": -1.02, "asymmetry": 0.0, "isotope": "43Ca", "quadrupole_coupling_size_MHz": 1.01, "highest_NQR_line_MHz": 0.216}, "Ca2": {"Vzz_1e21_V_per_m2": -3.64, "asymmetry": 0.0, "isotope": "43Ca", "quadrupole_coupling_size_MHz": 3.59, "highest_NQR_line_MHz": 0.77}, "Cu": {"Vzz_1e21_V_per_m2": -5.41, "asymmetry": 0.0, "Vzz_axis": "along c", "isotope": "63Cu", "quadrupole_coupling_size_MHz": 28.8, "highest_NQR_line_MHz": 14.4}, "O": {"Vzz_1e21_V_per_m2": 9.66, "asymmetry": 0.38, "isotope": "17O", "quadrupole_coupling_size_MHz": 5.98, "highest_NQR_line_MHz": 1.75}, "F": {"Vzz_1e21_V_per_m2": -0.46, "asymmetry": 0.0}}}, "structure": {"cell": {"a": 3.821, "c": 18.583}, "sites": [["Ca", "2a", 0, 0, 0], ["Ca", "4e", 0, 0, 0.1669], ["Cu", "4e", 0, 0, 0.4168], ["O", "8g", 0, 0.5, 0.086], ["F", "4e", 0, 0, 0.2875]], "relaxed_in": "r²SCAN+U (U = 3 eV on Cu)", "starting_structure": "a calculated one from the Open Quantum Materials Database"}, "ground_state": {"method": "r²SCAN+U", "program": "dft", "energy_above_hull_meV_per_atom": 69, "magnetic_order": "antiferromagnetic"}, "notes_on_the_results": {"notes": ["By Löwdin's projections, Cu's d orbitals hold 9.33 electrons, and dxy + dx²−y² − (dxz + dyz)/2 − dz² is −0.53, with z along the axis of Vzz. These counts move charge from anions to cations, so they compare only between sites with like neighbours, and to about 0.03 electron. A positive imbalance makes Vzz more positive, but uneven p orbitals, which aren't counted, often outweigh it.", "The remaining notes are on the crystal's structure and ground state.", "The electrons with a U may settle in several states, and this is the lowest that a search found in this cell."]}, "run_times": {"this_property": ["r²SCAN+U single point with electric field gradients (22 atoms, 144 k-points, spin-polarised): 21 s on 16 vCPUs (AMD EPYC).", "r²SCAN+U single point (22 atoms, 144 k-points, spin-polarised): 28 s on 16 vCPUs (AMD EPYC).", "Together these used 13 vCPU-minutes."]}}